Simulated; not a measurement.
{"formula": "SrCa2PN", "space_group": "P4/mmm", "property": "spin–orbit splittings at the band edges", "method": {"name": "r²SCAN with spin–orbit coupling", "program": "dft", "known_error": "In our tests on 11 semiconductors with no atom heavier than tellurium, r²SCAN's split-off energies were typically 5% under the measured ones (in Carrier and Wei, arXiv:cond-mat/0403409), while its gaps are usually too narrow, and its spin splittings have had only one test against measurement (Sakano et al., arXiv:1205.3005)."}, "notes": ["The bands, and so the gap, were made self-consistent with spin–orbit coupling, with no atom moved.", "The crystal has an inversion, which with time reversal keeps every level twofold, so no band's spins are split."], "values": {"r²SCAN_gap_without_the_coupling_eV": 0.72, "r²SCAN_gap_with_the_coupling_eV": 0.72, "valence_top_at": "Γ", "conduction_bottom_at": "Γ", "valence_spin_splitting_meV": 0, "valence_spin_splitting_coefficient_α_eV_Å": 0, "conduction_spin_splitting_meV": 0, "conduction_spin_splitting_coefficient_α_eV_Å": 0}, "structure": {"cell": {"a": 4.726, "c": 5.028}, "sites": [["Sr", "1a", 0, 0, 0], ["Ca", "2e", 0, 0.5, 0.5], ["P", "1c", 0.5, 0.5, 0], ["N", "1b", 0, 0, 0.5]], "relaxed_in": "r²SCAN", "starting_structure": "a calculated one from the Alexandria database"}, "ground_state": {"method": "r²SCAN", "program": "dft", "energy_above_hull_meV_per_atom": 57, "magnetic_order": "none"}, "notes_on_the_results": {"notes": ["Without the coupling, the valence edge at Γ has three levels within 207 meV. With it, the second pair of levels there lies 198 meV lower than the first, and the third 222 meV lower. The closest fit to one threefold level has a split-off energy of 34 meV. That doesn't count as a value, since unrelated levels can fit so small an energy by chance.", "Without the coupling, the conduction edge isn't a threefold level that lies clear of the other bands, so it gets no split-off energy.", "The remaining notes are on the crystal's structure and ground state.", "At its size, the gap in r²SCAN is typically 20 to 40% too narrow, by our tests, and can be under half the real one."]}, "run_times": {"this_property": ["r²SCAN+SOC single point with band energies (5 atoms, 128 k-points, with a search for the band edges over many further k-points): 7 s on 16 vCPUs (AMD EPYC)."]}}